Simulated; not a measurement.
{"series": "Capture at the levels of Bi_Si–C_Si in silicon", "what_changes": "the charge", "about": "These values are gathered from the members' own records, and the series may have further members that aren't given here. A pair of members is compared in the methods that have both. The methods disagree on it if two put it in opposite orders, each by more than any stated margin, and it's otherwise too close to tell if one is within that margin. Signs are counted likewise. A percentage is null where the mean size is within the margin. Agreement between methods doesn't show that they're right.", "quantities": [{"quantity": "the level above the valence band, in eV", "methods_and_checks": ["DFT, in supercells of 120 to 224 sites, with the screened hybrid HSE06, r²SCAN with 1/ε∞ of exact exchange (DD-r²SCAN), the middle-range hybrid HISS and plain r²SCAN. Each has its own band edges and its own curves, along the line between the two charges' minima. A small v is a vacancy. HSE06's levels passed their lab check, missing 55 measured ones, mostly in Si, Ge and GaN, by 0.13 eV on average (10% of the gap), while HISS's and r²SCAN's failed it. HSE06's differences within a host missed by 0.14 eV, nearly their own mean size, its only three in oxides were about 0.4 eV too shallow, and no gate oxide or silicon nitride was checked."], "members": [{"member": "(+1/0)", "HSE06": 0.78, "DD-r²SCAN": 0.68, "HISS": 0.98, "r²SCAN": 0.46}, {"member": "(0/-1)", "HSE06": 1.02, "DD-r²SCAN": 0.99, "HISS": 1.29, "r²SCAN": 0.74}], "agreement": {"margin": 0.03, "all methods": {"on_each_member's_sign": {"agree": 2, "disagree": 0}, "on_each_pair's_order": {"disagree": 0}}, "DD-r²SCAN against HSE06": {"on_each_member's_sign": {"agree": 2, "disagree": 0}, "on_each_pair's_order": {"disagree": 0}, "mean_difference": -0.065, "mean_absolute_difference_as_percent_of_the_mean_size": 7.2, "mean_absolute_difference_in_changes_between_members_as_percent_of_their_mean_size": 29.2}, "HISS against HSE06": {"on_each_member's_sign": {"agree": 2, "disagree": 0}, "on_each_pair's_order": {"disagree": 0}, "mean_difference": 0.235, "mean_absolute_difference_as_percent_of_the_mean_size": 26.1, "mean_absolute_difference_in_changes_between_members_as_percent_of_their_mean_size": 29.2}, "r²SCAN against HSE06": {"on_each_member's_sign": {"agree": 2, "disagree": 0}, "on_each_pair's_order": {"disagree": 0}, "mean_difference": -0.3, "mean_absolute_difference_as_percent_of_the_mean_size": 33.3, "mean_absolute_difference_in_changes_between_members_as_percent_of_their_mean_size": 16.7}}}, {"quantity": "the mean of the two charges' relaxation energies, in eV", "methods_and_checks": ["DFT, in supercells of 120 to 224 sites, with the screened hybrid HSE06, r²SCAN with 1/ε∞ of exact exchange (DD-r²SCAN), the middle-range hybrid HISS and plain r²SCAN. Each has its own band edges and its own curves, along the line between the two charges' minima. A small v is a vacancy. These missed their lab check: 20 in HSE06, mostly in GaN, were too large by 0.17 eV on average (53% of their mean), as an offset and not a factor, though changes within a host were good to 28%."], "members": [{"member": "(+1/0)", "note": "HISS's rests on an extended curve.", "HSE06": 0.26, "DD-r²SCAN": 0.26, "HISS": 0.38, "r²SCAN": 0.2}, {"member": "(0/-1)", "HSE06": 0.15, "DD-r²SCAN": 0.13, "HISS": 0.16}]}, {"quantity": "the classical barrier to capturing an electron, in eV, where the level is in the gap and the curves give one under 2.5", "methods_and_checks": ["DFT, in supercells of 120 to 224 sites, with the screened hybrid HSE06, r²SCAN with 1/ε∞ of exact exchange (DD-r²SCAN), the middle-range hybrid HISS and plain r²SCAN. Each has its own band edges and its own curves, along the line between the two charges' minima. A small v is a vacancy. These missed their lab check: half of 16 in HSE06 were 0.12 to 2.3 eV where the measured activation energy is under 0.09, so a high one doesn't show that the real capture is slow."], "members": [{"member": "(+1/0)", "note": "HSE06's, DD-r²SCAN's, HISS's and r²SCAN's rest on an extended curve.", "HISS": 0.04}, {"member": "(0/-1)", "note": "DD-r²SCAN's rests on an extended curve.", "HSE06": 0.0, "DD-r²SCAN": 0.0, "HISS": 0.0, "r²SCAN": 0.01}]}, {"quantity": "the classical barrier to capturing a hole, in eV, where the level is in the gap and the curves give one under 2.5", "methods_and_checks": ["DFT, in supercells of 120 to 224 sites, with the screened hybrid HSE06, r²SCAN with 1/ε∞ of exact exchange (DD-r²SCAN), the middle-range hybrid HISS and plain r²SCAN. Each has its own band edges and its own curves, along the line between the two charges' minima. A small v is a vacancy. These missed their lab check: half of 16 in HSE06 were 0.12 to 2.3 eV where the measured activation energy is under 0.09, so a high one doesn't show that the real capture is slow."], "members": [{"member": "(+1/0)", "note": "DD-r²SCAN's and r²SCAN's rest on an extended curve.", "DD-r²SCAN": 0.07, "r²SCAN": 0.03}, {"member": "(0/-1)", "note": "HSE06's, DD-r²SCAN's, HISS's and r²SCAN's rest on an extended curve."}]}]}